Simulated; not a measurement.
{"formula": "Sm4GaSbS9", "space_group": "Aea2", "property": "relaxed structure and ground state", "method": {"name": "AM05", "program": "VASP 6.6.1", "in_general": "The crystal is relaxed with density functional theory in VASP, a plane-wave PAW code, using AM05, a GGA functional, with spin. DFT starts from a learned potential's guess (PET-MAD or PET-OMat) where that lies near the starting structure, and from the starting structure too where the guess goes far. A few collinear magnetic orders are tried wherever a moment survives, and the relaxation keeps the starting symmetry unless such an order lowers it. All this is at 0 K, for perfectly ordered crystals, without zero-point energy, spin–orbit coupling, a Hubbard U or long-range dispersion forces. VASP gives the energies, forces and stresses, and our own optimiser moves the atoms and the cell, with the stress corrected for the finite cutoff.", "caveats": ["Sm's empty 4f level may really lie below the conduction band, and narrow the gap.", "Holding 4f in the core can leave false steps in formation energy against La and Lu, which keep it in the valence. We haven't measured them in AM05. A frozen 4f shell overstates the lanthanides' contraction. In our r²SCAN tests against measured cells, insulators' volumes were typically 2% too large with Pr or Nd and 1 to 2% too small with Dy to Tm, against 0.5% too large with Y, La or Lu.", "Our PAW files hold the 4f electrons of Sm in the core, as those of a trivalent ion, so its 4f moments and levels are left out unless a method treats that shell by name."]}, "notes": ["Sm is calculated as trivalent, with its 4f electrons held in the core, so their moment and levels are left out."], "structure": {"cell": {"a": 13.562, "b": 13.863, "c": 14.22}, "sites": [["Sm", "8b", 0.1009, 0.174, 0], ["Sm", "8b", 0.1045, 0.1104, 0.4498], ["Sm", "8b", 0.1818, 0.1663, 0.7186], ["Sm", "8b", 0.185, 0.3916, 0.4916], ["Ga", "8b", 0.0926, 0.395, 0.2292], ["Sb", "8b", 0.1119, 0.4169, 0.7653], ["S", "4a", 0, 0, 0.0062], ["S", "4a", 0, 0, 0.6384], ["S", "8b", 0.0072, 0.1969, 0.8221], ["S", "8b", 0.0682, 0.2531, 0.5769], ["S", "8b", 0.0814, 0.092, 0.2536], ["S", "8b", 0.1001, 0.4078, 0.9381], ["S", "8b", 0.1905, 0.3027, 0.1335], ["S", "8b", 0.2, 0.4875, 0.3158], ["S", "8b", 0.2452, 0.2349, 0.3849], ["S", "8b", 0.2477, 0.0585, 0.0714]], "relaxed_in": "AM05", "starting_structure": "a measured one from the Crystallography Open Database", "before_relaxation": {"space_group": "Aea2", "cell": {"a": 13.64, "b": 13.983, "c": 14.166}, "sites": [["Sm", "8b", 0.101, 0.1722, 0], ["Sm", "8b", 0.1038, 0.1119, 0.4441], ["Sm", "8b", 0.1811, 0.1655, 0.7157], ["Sm", "8b", 0.1855, 0.391, 0.4881], ["Ga", "8b", 0.0925, 0.395, 0.2263], ["Sb", "8b", 0.1131, 0.421, 0.7585], ["S", "4a", 0, 0, 0.0058], ["S", "4a", 0, 0, 0.6374], ["S", "8b", 0.0054, 0.195, 0.8206], ["S", "8b", 0.068, 0.2527, 0.5737], ["S", "8b", 0.0819, 0.0933, 0.2454], ["S", "8b", 0.0998, 0.4109, 0.9306], ["S", "8b", 0.1901, 0.3033, 0.1315], ["S", "8b", 0.1982, 0.4878, 0.3125], ["S", "8b", 0.2464, 0.2344, 0.3826], ["S", "8b", 0.2498, 0.0571, 0.0682]]}}, "values": {"volume_Å3_per_atom": 22.28, "density_g_per_cm3": 5.37, "band_gap_eV": 2.13, "least_direct_gap_eV": 2.17, "magnetic_order_without_4f_moments": "none"}, "measured": ["Measured at an unlisted temperature: a = 13.640 Å, b = 13.983 Å and c = 14.166 Å (Chen et al., Journal of the American Chemical Society, 2011; COD 4105840). The relaxed volume is 1.1% smaller. In the measured cell, the relaxed fractional coordinates put every atom within 0.08 Å of its measured place."], "notes_on_the_results": {"notes": ["Relaxed Sm₄GaSbS₉: space group Aea2, 60 atoms in the primitive cell, 22.28 Å³ per atom, 5.37 g/cm³", "Neighbours: Sm1 has 7 S (6 at 2.73 to 2.87 and 1 at 3.36 Å) [1 more S at 3.79 Å]. Sm2 and Sm3 have 8 S (6 at 2.72 to 2.85 and 2 at 3.40 to 3.57 Å) [more S from 3.68 Å]. Sm4 has 7 S at 2.71 to 3.02 Å [1 more S at 3.76 Å]. Ga has 4 S at 2.28 to 2.32 Å [GaS₄ tetrahedron, angles 105 to 112°]. Sb has 4 S (2 at 2.47, 1 at 2.63 and 1 at 2.82 Å) [SbS₄, all to one side, with angles of 80 to 159°]. S1 has 4 Sm (2 at 2.77 and 2 at 2.93 Å). S2 has 2 Ga at 2.32 Å (112° apart) and 4 Sm (2 at 3.40 and 2 at 3.56 Å). S3 has 1 Ga at 2.28 Å and 3 Sm (1 at 2.82, 1 at 2.85 and 1 at 3.57 Å). S4, S9 and S10 have 4 Sm at 2.71 to 2.81 Å. S5 has 2 Sb at 2.47 and 2.63 Å and 2 Sm at 2.82 and 3.41 Å. S6 has 1 Sb at 2.47 Å and 4 Sm at 2.79 to 3.36 Å. S7 has 1 Ga at 2.29 Å and 3 Sm (1 at 2.84, 1 at 2.87 and 1 at 2.90 Å). S8 has 1 Ga at 2.30 Å, 1 Sb at 2.82 Å and 2 Sm at 2.84 and 2.85 Å. The shortest Sm–Sb distance is 3.66 Å, Sb–Sb 3.81 Å, Sm–Ga 3.82 Å, Ga–Ga 3.84 Å and Sm–Sm 3.98 Å.", "Elemental S couldn't be calculated in AM05, so there is no formation energy.", "Holding 4f in the core can leave false steps in formation energy against La and Lu, which keep it in the valence. We haven't measured them in AM05. A frozen 4f shell overstates the lanthanides' contraction. In our r²SCAN tests against measured cells, insulators' volumes were typically 2% too large with Pr or Nd and 1 to 2% too small with Dy to Tm, against 0.5% too large with Y, La or Lu. Sm's empty 4f level may really lie below the conduction band, and narrow the gap.", "Magnetism: no moments survive from a start with parallel spins. Sm's 4f moment is left out, since its 4f electrons are held in the core.", "Band gap (AM05): 2.13 eV, indirect, from a point near k = (0.32, 0, 0.05) to Γ. At their nearest, the two edges' k-points lie 0.15 Å⁻¹ apart. The least direct gap is 2.17 eV, at a point near k = (0.25, 0, 0.11). Here k is in the reciprocal axes of the conventional cell."]}, "run_times": {"this_calculation": ["The learned potential PET-OMat, first guess at the structure, which DFT may not use (60 atoms): 10 s on 4 vCPUs (AMD EPYC).", "VASP, AM05 single point, 2 runs (60 atoms): 5.8 min (4 k-points, spin-polarised, light settings) and 10 min (3×3×3 k-mesh) on 32 vCPUs.", "The learned potential PET-OMat, finite-difference Hessian to precondition DFT's relaxation (60 atoms): 18 s on 4 vCPUs (AMD EPYC).", "VASP, AM05 relaxation (60 atoms, 4 k-points, 3 steps): 12 min on 32 vCPUs (AMD EPYC).", "VASP, AM05 single point with band energies (60 atoms, 8 k-points, bands at 86 k-points): 79 min on 32 vCPUs (AMD EPYC).", "Together these used 57 vCPU-hours."]}}